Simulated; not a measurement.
{"material": "Rh4Pb5", "space_group": "Fmmm (69)", "method": "Plane-wave PAW DFT in our DFT code, on a perfect, fully ordered crystal, which may really be disordered, or stable only at another pressure or temperature. The main method, r²SCAN, relaxed it at 0 K within its space group, and searched its primitive cell for a lower electronic or magnetic state. Its Fermi surface is in r²SCAN, PBEsol, LAK (the meta-GGA of Lebeda, Aschebrock and Kümmel), HSE06 and r²SCAN with spin–orbit coupling, all from that structure and any moments, with no further search. Spin–orbit coupling is left out unless it's named. The interpolated bands were cut into sheets at a row of energies, for a thermal mean at 295 K, and Chambers's formula was summed over the electrons' semiclassical orbits on them, without magnetic breakdown. Except in any section on phonons, the scattering isn't calculated. Every state is assumed to have either the same mean free path λ or the same relaxation time, whose size then cancels from the weak-field Hall coefficient. In r²SCAN, PBEsol, LAK, HSE06 and r²SCAN with spin–orbit coupling the sheets are the program's coarser ones, since the run with the usual ones failed. The Hall tensors for assumed scattering in r²SCAN, PBEsol, LAK, HSE06 and r²SCAN with spin–orbit coupling, at 295 K, and any bands' parts of them, come instead from further runs, in which our own code summed the weak-field limit of Chambers's formula over the sheets' triangles, with no orbits. Those sheets were cut at the usual accuracy, though in PBEsol and LAK without the program's optional refinement.", "definitions": "The Hall tensor R is that of E = (R B) × J, and is negative for electrons. Its mean is a third of its trace. The Hall density is 1/|eR|, from that mean, and counts the carriers only for a single round pocket. ρλ is the resistivity times an equal path, and its mean is that of the mean conductivity. The Hall mobility is the size of the mean R over the mean resistivity, so in an anisotropic metal it mixes directions. It's left out where the anisotropy is extreme, or puts it above the mobility for every choice of axes. The ballistic conductance is per area of the named plane. x lies along a, y in the plane of a and b, and z at right angles to both.", "tests": "Our tests, as shares of a Hall tensor's largest component (or of 0.5e-10 m³/C, if that is more), for assumed scattering: in the main method, finer meshes and sheets moved about 4,000 metals' tensors at 0 K by a median 0.3%, about one in 100 by over 10%, and the worst by 56%. Our own sum over the triangles stands in for the orbits where the usual sheets failed, where ρλ differs over tenfold between directions, or where the tensors at 0 and 295 K lie very far apart. In PBEsol, VASP with BoltzTraP2 repeated 131 cells of up to 8 atoms within a median 2.5% for equal paths and 5% for equal times, though a tenth were over about 20% off, and the worst 73%. The finer settings moved the mean transverse magnetoresistance at 100 T nm by a median 0.3% of itself and up to 20%, where it's over 0.001%. HSE06's k-mesh is twice as coarse as the others', and neither it nor the phonons' meshes were tested.", "lab_check": "Our Hall coefficients missed their lab check, which was fixed beforehand for equal paths. In 15 nonmagnetic compounds at room temperature, two of them silicides and none an aluminide, the main method's differed from the measured ones by a median 59%, with one sign wrong, and 5 of 14 elements' signs were wrong too. For equal times the compounds' differed by 57%, with no sign wrong. With the phonons' own scattering they differed by 39%, with no sign wrong, in the 14 that gave a value. Most of the measurements are of films or were read off figures, and three doubtful ones were left out. Other studies of three of our worst misses, which we looked for only afterwards, differ from those used by up to tenfold and lie nearer to ours, so these figures may overstate our errors up to twofold.", "series": ["The Pb–Rh system: Hall coefficients"], "doubts": ["Some of these results are doubtful; see the notes after them."], "with_the_phonons'_scattering": "Its phonons weren't calculated, so its stability is unchecked too.", "Hall_coefficient_at_295_K_for_assumed_scattering_1e-10_m3_C": {"r²SCAN": {"equal_mean_free_paths": {"field along a": 5.24, "field along b": 0.062, "field along c": 4.31, "mean": 3.21}, "equal_relaxation_times": {"field along a": -0.125, "field along b": 2.61, "field along c": 2.67, "mean": 1.72}}, "PBEsol": {"equal_mean_free_paths": {"field along a": 4.45, "field along b": 1.02, "field along c": 5.44, "mean": 3.64}, "equal_relaxation_times": {"field along a": -1.09, "field along b": 3.19, "field along c": 3.1, "mean": 1.73}}, "LAK": {"equal_mean_free_paths": {"field along a": 5.57, "field along b": -1.13, "field along c": 4.22, "mean": 2.89}, "equal_relaxation_times": {"field along a": 0.01, "field along b": 1.77, "field along c": 2.6, "mean": 1.46}}, "HSE06": {"equal_mean_free_paths": {"field along a": 6.11, "field along b": -1.22, "field along c": 4.02, "mean": 2.97}, "equal_relaxation_times": {"field along a": 1.94, "field along b": 1.35, "field along c": 2.29, "mean": 1.86}}, "r²SCAN with spin–orbit coupling": {"equal_mean_free_paths": {"field along a": 7.77, "field along b": 0.631, "field along c": 5.02, "mean": 4.47}, "equal_relaxation_times": {"field along a": 3.71, "field along b": 4.06, "field along c": 4.0, "mean": 3.92}}}, "its_mean_for_equal_paths": {"sign": "All 5 methods with a value have it positive, though they share that assumption.", "range_across_methods_1e-10_m3_C": 1.58, "as_percent_of_their_mean_size": 46.0}, "from_that_mean": {"r²SCAN": {"sign": "as of holes", "Hall_density_1e22_per_cm3": 1.95, "Hall_density_per_atom": 0.413, "Hall_mobility_for_each_nm_of_path_cm2_V_s": 1.2}, "PBEsol": {"sign": "as of holes", "Hall_density_1e22_per_cm3": 1.72, "Hall_density_per_atom": 0.364, "Hall_mobility_for_each_nm_of_path_cm2_V_s": 1.37}, "LAK": {"sign": "as of holes", "Hall_density_1e22_per_cm3": 2.16, "Hall_density_per_atom": 0.458, "Hall_mobility_for_each_nm_of_path_cm2_V_s": 1.08}, "HSE06": {"sign": "as of holes", "Hall_density_1e22_per_cm3": 2.1, "Hall_density_per_atom": 0.446, "Hall_mobility_for_each_nm_of_path_cm2_V_s": 1.09}, "r²SCAN with spin–orbit coupling": {"sign": "as of holes", "Hall_density_1e22_per_cm3": 1.4, "Hall_density_per_atom": 0.296, "Hall_mobility_for_each_nm_of_path_cm2_V_s": 1.45}}, "by_band_in_r²SCAN_for_equal_paths": {"about": "The bands near the Fermi level, upwards in energy, but for those with next to no part. Two that a screw axis sticks together on a face of the zone count as one.", "bands": [{"percent_of_the_conductivity": 2.1, "part_of_the_mean_Hall_coefficient_1e-10_m3_C": 1.6}, {"percent_of_the_conductivity": 54.7, "part_of_the_mean_Hall_coefficient_1e-10_m3_C": 5.68}, {"percent_of_the_conductivity": 41.0, "part_of_the_mean_Hall_coefficient_1e-10_m3_C": -2.67}, {"percent_of_the_conductivity": 2.1, "part_of_the_mean_Hall_coefficient_1e-10_m3_C": -1.41}]}, "magnetoresistance": {"about": "The rise of the resistivity in a field, in % and to no finer than 0.001, for equal paths. It depends only on the field times the path. A mean is over fields and currents along x, y and z. These values have no lab check.", "transverse_mean": {"r²SCAN": {"100 T nm": 4.9, "1000 T nm": 86.0}, "PBEsol": {"100 T nm": 5.1, "1000 T nm": 89.0}, "LAK": {"100 T nm": 4.9, "1000 T nm": 86.0}, "HSE06": {"100 T nm": 4.8, "1000 T nm": 88.0}, "r²SCAN with spin–orbit coupling": {"100 T nm": 3.4, "1000 T nm": 74.0}}, "longitudinal_mean": {"r²SCAN": {"100 T nm": 2.5, "1000 T nm": 28.0}, "PBEsol": {"100 T nm": 2.5, "1000 T nm": 28.0}, "LAK": {"100 T nm": 2.5, "1000 T nm": 28.0}, "HSE06": {"100 T nm": 2.6, "1000 T nm": 31.0}, "r²SCAN with spin–orbit coupling": {"100 T nm": 1.5, "1000 T nm": 21.0}}, "in_r²SCAN_at_100_T_nm": {"field along x": {"current along x": 2.8, "current along y": 3.5, "current along z": 6.4}, "field along y": {"current along x": 6.7, "current along y": 2.9, "current along z": 8.2}, "field along z": {"current along x": 2.6, "current along y": 2.2, "current along z": 1.8}}}, "Fermi_surface": {"r²SCAN": {"rho_lambda_1e-16_ohm_m2": {"along a": 34.4, "along b": 35.3, "along c": 18.3, "mean": 26.8}, "mean_speed_1e5_m_s": 4.73, "ballistic_conductance_1e15_S_m2": {"(001)": 0.346, "(100)": 0.237, "(010)": 0.221, "(110)": 0.241, "(101)": 0.243, "(011)": 0.251, "(111)": 0.247}}, "PBEsol": {"rho_lambda_1e-16_ohm_m2": {"along a": 32.9, "along b": 34.9, "along c": 18.5, "mean": 26.5}, "mean_speed_1e5_m_s": 4.33, "ballistic_conductance_1e15_S_m2": {"(001)": 0.344, "(100)": 0.244, "(010)": 0.224, "(110)": 0.247, "(101)": 0.25, "(011)": 0.253, "(111)": 0.253}}, "LAK": {"rho_lambda_1e-16_ohm_m2": {"along a": 34.2, "along b": 35.5, "along c": 18.2, "mean": 26.7}, "mean_speed_1e5_m_s": 4.79, "ballistic_conductance_1e15_S_m2": {"(001)": 0.347, "(100)": 0.237, "(010)": 0.22, "(110)": 0.241, "(101)": 0.244, "(011)": 0.251, "(111)": 0.248}}, "HSE06": {"rho_lambda_1e-16_ohm_m2": {"along a": 34.7, "along b": 33.9, "along c": 19.4, "mean": 27.3}, "mean_speed_1e5_m_s": 5.78, "ballistic_conductance_1e15_S_m2": {"(001)": 0.329, "(100)": 0.232, "(010)": 0.225, "(110)": 0.24, "(101)": 0.237, "(011)": 0.252, "(111)": 0.245}}, "r²SCAN with spin–orbit coupling": {"rho_lambda_1e-16_ohm_m2": {"along a": 40.7, "along b": 38.3, "along c": 21.5, "mean": 30.9}, "mean_speed_1e5_m_s": 3.79, "ballistic_conductance_1e15_S_m2": {"(001)": 0.293, "(100)": 0.199, "(010)": 0.199, "(110)": 0.207, "(101)": 0.206, "(011)": 0.223, "(111)": 0.213}}}, "at_0_K": {"Hall_coefficient_1e-10_m3_C": {"r²SCAN": {"equal_mean_free_paths": {"field along a": 4.88, "field along b": -2.0, "field along c": 3.13, "mean": 2.0}, "equal_relaxation_times": {"field along a": 0.452, "field along b": 1.96, "field along c": 2.22, "mean": 1.54}}}, "largest_change_of_a_component_with_finer_meshes_and_sheets_in_r²SCAN": {"equal_mean_free_paths": {"1e-10_m3_C": 0.026, "percent_of_the_largest_component": 0.5}, "equal_relaxation_times": {"1e-10_m3_C": 0.002, "percent_of_the_largest_component": 0.1}}}, "copper_calculated_likewise": {"Hall_coefficient_at_295_K_1e-10_m3_C": {"with_the_phonons'_scattering": {"r²SCAN": -0.399, "PBEsol": -0.389, "RPBE": -0.477}, "equal_mean_free_paths": {"r²SCAN": -0.357, "PBEsol": -0.358, "LAK": -0.35, "HSE06": -0.375}, "equal_relaxation_times": {"r²SCAN": -0.452, "PBEsol": -0.453, "LAK": -0.444, "HSE06": -0.472}}, "transverse_magnetoresistance_at_100_T_nm_percent": {"r²SCAN": 0.027, "PBEsol": 0.027, "LAK": 0.027, "HSE06": 0.028}}, "structure_in_r²SCAN": {"conventional_cell": {"lengths_A": [5.7791, 9.8922, 26.71], "angles_deg": [90.0, 90.0, 90.0]}, "primitive_vectors_A": [[0.0, 4.9461, 13.355], [2.8896, 0.0, 13.355], [2.8896, 4.9461, 0.0]], "fractional_sites": [["Rh", 0.25, 0.25, 0.25], ["Rh", 0.75, 0.75, 0.75], ["Rh", 0.0845, 0.0845, 0.9155], ["Rh", 0.9155, 0.9155, 0.0845], ["Rh", 0.0814, 0.0814, 0.4186], ["Rh", 0.4186, 0.4186, 0.0814], ["Rh", 0.9186, 0.9186, 0.5814], ["Rh", 0.5814, 0.5814, 0.9186], ["Pb", 0.1635, 0.8365, 0.1635], ["Pb", 0.8365, 0.1635, 0.8365], ["Pb", 0.2855, 0.2855, 0.7145], ["Pb", 0.7145, 0.7145, 0.2855], ["Pb", 0.4118, 0.4118, 0.5882], ["Pb", 0.5882, 0.5882, 0.4118], ["Pb", 0.3343, 0.9975, 0.0025], ["Pb", 0.9975, 0.3343, 0.6657], ["Pb", 0.0025, 0.6657, 0.3343], ["Pb", 0.6657, 0.0025, 0.9975]]}, "notes_on_the_results": {"doubts": ["In HSE06 the program warned of a possible lower state, with a gap or unpaired spins, though true metals can get that warning too. None was searched for.", "For a field along at least one axis, the Hall coefficient's sign depends on the scattering."]}, "run_times": ["relaxation of the crystal in our DFT code, with no result as it ran out of memory: 948 s on 32 vCPUs (Intel Xeon).", "r²SCAN relaxation of the crystal, with a search for lower electronic states, in our DFT code (18 atoms): 81 s on one H100.", "r²SCAN Fermi sheets at 295 K, with their orbits in a magnetic field, in our DFT code, in which at least one calculation stopped for want of memory: 395 s on 16 vCPUs (AMD EPYC).", "r²SCAN Fermi sheets at 295 K, with their orbits in a magnetic field, in our DFT code (18 atoms): 441 s on 16 vCPUs (Intel Xeon).", "r²SCAN Fermi sheets at 0 K, with their orbits in a magnetic field, in our DFT code, 2 runs (18 atoms): 318 to 575 s each on 16 vCPUs (Intel Xeon).", "PBEsol Fermi sheets at 295 K, with their orbits in a magnetic field, in our DFT code, in which at least one calculation stopped for want of memory: 502 s on 16 vCPUs (Intel Xeon).", "PBEsol Fermi sheets at 295 K, with their orbits in a magnetic field, in our DFT code (18 atoms): 194 s on 16 vCPUs (Intel Xeon).", "LAK Fermi sheets at 295 K, with their orbits in a magnetic field, in our DFT code, in which at least one calculation stopped for want of memory: 625 s on 16 vCPUs (Intel Xeon).", "LAK Fermi sheets at 295 K, with their orbits in a magnetic field, in our DFT code (18 atoms): 457 s on 16 vCPUs (Intel Xeon).", "HSE06 Fermi sheets at 295 K, with their orbits in a magnetic field, in our DFT code, in which at least one calculation stopped for want of memory: 1,741 s on 16 vCPUs (Intel Xeon).", "HSE06 Fermi sheets at 295 K, with their orbits in a magnetic field, in our DFT code (18 atoms): 477 s on 16 vCPUs (Intel Xeon).", "r²SCAN with spin–orbit coupling Fermi sheets at 295 K, with their orbits in a magnetic field, in our DFT code, in which at least one calculation stopped for want of memory, 2 runs: 212 to 865 s each on 16 vCPUs (AMD EPYC, Intel Xeon).", "r²SCAN with spin–orbit coupling Fermi sheets at 295 K, with their orbits in a magnetic field, in our DFT code (18 atoms): 278 s on 32 vCPUs (AMD EPYC).", "r²SCAN Fermi sheets at 295 K, for the sum over their triangles, in our DFT code (18 atoms): 2,457 s on 16 vCPUs (Intel Xeon).", "PBEsol Fermi sheets at 295 K, for the sum over their triangles, in our DFT code (18 atoms): 144 s on 16 vCPUs (AMD EPYC).", "LAK Fermi sheets at 295 K, for the sum over their triangles, in our DFT code (18 atoms): 229 s on 16 vCPUs (AMD EPYC).", "HSE06 Fermi sheets at 295 K, for the sum over their triangles, in our DFT code, 2 runs (18 atoms): 1,006 to 3,448 s each on 16 vCPUs (AMD EPYC, Intel Xeon).", "r²SCAN with spin–orbit coupling Fermi sheets at 295 K, for the sum over their triangles, in our DFT code, in which at least one calculation stopped for want of memory, 2 runs: 299 to 327 s each on 16 vCPUs (AMD EPYC, Intel Xeon).", "r²SCAN with spin–orbit coupling Fermi sheets at 295 K, for the sum over their triangles, in our DFT code, 2 runs (18 atoms): 456 to 2,523 s each on 32 vCPUs (AMD EPYC, Intel Xeon).", "r²SCAN with spin–orbit coupling Fermi sheets at 295 K, for the sum over their triangles, in our DFT code, in which at least one calculation stopped for want of memory (18 atoms): 356 s on 32 vCPUs (AMD EPYC)."]}